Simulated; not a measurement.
{"formula": "Tl3Y2PuSe6", "space_group": "C2/m", "property": "band gap", "method": {"name": "HSE06, without phonons or spin–orbit coupling", "program": "dft", "known_error": "We have no test on such magnets, and in our tests on four magnetic dioxides of actinides HSE06 missed the measured gap by 0.3 eV on average."}, "notes": ["The least direct gap is taken within one spin.", "Spin–orbit coupling, which is left out, splits a partly filled f shell, and may change this gap markedly.", "Coordinates of k are in the reciprocal axes of the conventional cell.", "The remaining notes are on the crystal's structure and ground state.", "A partly filled 5f shell has several states in r²SCAN, and a calculation can end in one that is up to 0.1 eV per atom above the lowest, with another gap and another ranking of the magnetic orders.", "r²SCAN puts the filled 5f levels of plutonium too high and the empty ones too low, so the real gap may be much wider than r²SCAN's.", "r²SCAN+rVV10 can choose the wrong magnetic order, or give one to a crystal that really has none."], "caution": "The crystal's structure or ground state is in some doubt; see the notes after the results.", "values": {"band_gap_eV": 1.83, "gap_type": "between opposite spins", "valence_top_at": "zone-boundary point k = (0, 0, 0.5)", "conduction_bottom_at": "zone-boundary point k = (0, 1, 0)", "least_direct_gap_eV": 2.16, "least_direct_gap_at": "zone-boundary point k = (0, 0, 0.5)", "band_gap_with_spin_orbit_eV": null}, "structure": {"cell": {"a": 7.257, "b": 12.516, "c": 8.029, "beta": 107.43}, "sites": [["Tl", "2a", 0, 0, 0], ["Tl", "4g", 0, 0.3342, 0], ["Y", "4h", 0, 0.1667, 0.5], ["Pu", "2d", 0, 0.5, 0.5], ["Se", "4i", 0.2298, 0, 0.7063], ["Se", "8j", 0.2385, 0.3309, 0.7075]], "relaxed_in": "r²SCAN+rVV10", "starting_structure": "a calculated one from the Alexandria database"}, "ground_state": {"method": "r²SCAN+rVV10", "program": "dft", "energy_above_hull_meV_per_atom": 0, "band_gap_eV": 0.91, "band_gap_with_spin_orbit_eV": 0.81, "magnetic_order": "ferromagnetic", "kind_of_order_is_decided_in_this_method": false}, "notes_on_the_results": {"notes": ["The valence top is in the minority spin, and the conduction bottom in the other.", "HSE06 with spin–orbit coupling isn't set up here for magnets. The change that the coupling makes in r²SCAN+rVV10 would leave a gap of 1.74 eV, but what it does to this partly filled shell there needn't hold in HSE06.", "The remaining notes are on the crystal's structure and ground state.", "The ground state's moments on plutonium are the spins alone, without the orbital moments that spin–orbit coupling brings. The real moments on plutonium, and their order, may be quite different, or they may vanish.", "The magnetic order is undecided, since the lowest states are too close to rank with confidence."]}, "run_times": {"this_property": ["HSE06 single point with band energies, 2 runs (12 atoms, 3×3×3 k-mesh, bands at 9 k-points, spin-polarised): 14 to 43 min each on 16 vCPUs.", "PBEsol+U single point, 2 runs (12 atoms, 8 k-points, spin-polarised): 20 to 38 s each on 4 vCPUs (Intel Xeon).", "PBEsol+U search for the lowest filling of the orbitals (12 atoms, 8 k-points, spin-polarised, light settings): 3.9 min on 4 vCPUs (Intel Xeon).", "Together these used 15 vCPU-hours."]}}